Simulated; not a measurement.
{"formula": "AgBiF4", "space_group": "P4/mmm", "property": "effective masses", "method": {"name": "r²SCAN without spin–orbit coupling or phonons, as the bare bands' conductivity masses, averaged over each edge's carriers at 300 K", "program": "The DFT code and BoltzTraP2 26.3.1"}, "notes": ["A carrier's mass is the harmonic mean over directions.", "The distance to the next band is the least at one k-point, among the states within 0.1 eV of the edge.", "Spin–orbit coupling on its heavy atoms can change the masses markedly.", "Spin–orbit coupling splits a degenerate valence top, and can make the holes' density-of-states mass lighter.", "The remaining notes are on the crystal's structure and ground state.", "r²SCAN puts Cu's and Ag's filled d levels too high, so such a compound's gap is typically 1 to 2 eV too narrow, and can close.", "With spin–orbit coupling a gap in r²SCAN is usually too narrow, so it needn't be nearer the real one than the gap without."], "caution": "Some of these results are doubtful; see the notes after them.", "values": {"electron_mass_mₑ": 0.51, "electron_masses_by_direction_mₑ": {"in the ab plane": 0.45, "along c": 0.7}, "electron_density_of_states_mass_mₑ": 0.52, "effective_density_of_conduction_states_at_300_K_per_cm3": 9.3e+18, "conduction_bottom_at": "Z", "distance_to_the_next_conduction_band_eV": 3.35, "hole_mass_mₑ": 12, "hole_masses_by_direction_mₑ": {"in the ab plane": 13, "along c": 11}, "hole_density_of_states_mass_mₑ": 26, "effective_density_of_valence_states_at_300_K_per_cm3": 3.3e+21, "valence_top_at": "Γ", "distance_to_the_next_valence_band_eV": 0.0}, "structure": {"cell": {"a": 3.957, "c": 5.816}, "sites": [["Ag", "1a", 0, 0, 0], ["Bi", "1d", 0.5, 0.5, 0.5], ["F", "4i", 0, 0.5, 0.2734]], "relaxed_in": "r²SCAN", "starting_structure": "a calculated one, made by putting other elements into a structure from the Materials Project or the Crystallography Open Database and relaxing it with the learned potential PET-OMat"}, "ground_state": {"method": "r²SCAN", "program": "dft", "energy_above_hull_meV_per_atom": 19, "magnetic_order": "none"}, "notes_on_the_results": {"notes": ["Two bands meet at the valence top."], "on_the_method": {"known_error": "We have no test on bands as narrow as its holes', whose masses depend strongly on the functional, and whose real carriers often hop as small polarons."}}, "run_times": {"this_property": ["r²SCAN single point with band energies, 6 runs (6 atoms, 96 k-points): from 4 s (bands at 20 k-points) to 12 s (bands at 320 k-points) on 4 vCPUs (AMD EPYC), summing to 51 s.", "BoltzTraP2, band interpolation and Boltzmann transport (6 atoms, 5 bands, 366 irreducible k-points): 22 s on 4 vCPUs (AMD EPYC).", "Together these used 4.9 vCPU-minutes."]}}